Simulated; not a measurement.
{"film": "amorphous InGaZnO₄ (cooled at 270 K/ps)", "defect": "one H in an oxygen vacancy", "method": "Plane-wave PAW DFT in VASP 6.6.1, with the potentials In_d, Ga_d_GW, Zn, O and H, at 450 eV, in a periodic amorphous cell of about 72 metal atoms, made self-consistent at the one k-point (¼, ¼, ¼). Each run begins with a rough one in PBEsol, which in a charged cell gives a BRMIX warning, as it starts from neutral atoms. Every run is a single point at a structure that r²SCAN relaxed in our DFT code, in a cell that a learned potential had quenched. A defect's structure is a minimum from a search about one site. It needn't be the lowest there, nor its charge the stable one. The cell has one defect for about 100 O, and a uniform background cancels any charge. Its O are matched to the perfect film's by the least movement, which also names any vacant site, and a distance from the defect is from the nearest of that site and its H. r²SCAN and LAK are meta-GGAs, and HSE06 is a screened hybrid. A shift is a core electron's binding energy, as XPS sees it, less its element's mean in the perfect cell. An initial-state shift has no hole, and is that of the depth of r²SCAN's 1s level, for the metals too. A shift with the hole comes from the cost in total energy of taking an electron from one atom's O 1s, In 3d, Ga 2p or Zn 2p shell and out of the cell, while the valence electrons relax, without spin, and the atoms and the other core electrons are held. That cost less the 1s level's depth is set against its mean over eight O, or two atoms of that metal, drawn at random from the perfect cell, and the difference is added to the initial-state shift. A defect's cell is aligned with the perfect one on the levels of the half of the atoms that lie furthest from the defect. The atoms described are any hydroxyl's O, the nearest metal to any H on metal and, where electrons are trapped, the nearby metal or pair of metals whose spheres gain most s electrons in r²SCAN. Beside an H, those must also match the metals that hold the electrons in our DFT code. If that leaves no O or no metal, the most changed one is added, which is that within 4 Å whose 1s level the defect moves most, up or down. In, Ga and Zn count as bonded to O within 2.65, 2.35 and 2.5 Å, and to H within 2.45, 2.2 and 2.25, and H to O within 1.3.", "film's_making": "The film is modelled by 8 cubic, periodic and stoichiometric cells of 168 atoms, with no surface and no hydrogen of their own. A learned potential cooled each from a melt, at 270 K/ps from 1,900 to 700 K, at no pressure. r²SCAN relaxed the cells to zero pressure, though a cube keeps a shear stress of about 1 GPa, and aged them: it put a vacancy (neutral, and +2) or a proton at each O, or a hydride beside each metal atom, relaxed, undid that and relaxed again, and kept any form that was over 0.04 eV lower with no O–O or metal–metal bond. A wider search can still find lower ones. A sputtered or ALD film isn't made so, and its structure may differ.", "known_errors": "An initial-state shift can have the wrong sign beside a defect: in our first 450 or so defects, r²SCAN's hole added 0.4 to 1.0 eV at a hydroxyl, and took 0.3 to 1.0 eV from a metal with trapped electrons, 0.2 ± 0.1 from a hydride's metal and 0.1 ± 0.2 from an O beside a vacancy. Beside a charged defect that was alone, with no free carriers, the shifts would be roughly 0.2 eV higher for each positive charge and lower for each negative one, which can be 100% of them, and that isn't added. The few drawn atoms leave the zero of the shifts with a hole unsure by about 0.04 eV, or 8% of a shift of 0.5 eV. In five defects' cells, a cutoff of 600 eV or four k-points moved r²SCAN's shifts by at most 0.01 eV, or 2% of their mean size. Between gases, such shifts were within about 5% of those of PySCF with all electrons, though each metal had only two or three gases. No larger cell was tried, and no second code has repeated a film.", "lab_check": "Against hydroxyls' measured O 1s shifts in eight crystalline hydroxides and oxyhydroxides, r²SCAN's were 14% (0.16 eV) off on average, mostly too small, which passes our bar of 25%. LAK's and HSE06's were 12% off. In amorphous InGaZnO₄, ZnGa₂O₄ and ZnAl₂O₄, seven separations of O 1s from a metal's line, less the same in that metal's own oxide, were 92% (0.23 eV) off in r²SCAN, which misses that bar, though the sources themselves scatter by 0.1 to 0.3 eV. The shifts of metal–metal bonds in GaSe and InSe had the right sign and were 33% too small, but are too few for a test. No shift at a vacancy or a hydride was checked.", "series": "XPS shifts: single H atoms in oxygen vacancies in amorphous InGaZnO₄ (cooled at 270 K/ps)", "cell": {"name": "cell 7, site 145", "atoms_with_no_defect": "In24 Ga24 Zn24 O96", "side_Å": 12.9, "film's_density_g/cm³": 5.75}, "charge": "−1", "hydrogen_is": "H on metal", "metals_about_the_vacant_site_in_the_perfect_film": "In2GaZn", "atoms_within_4_Å_of_the_defect_or_described_below,_by_their_numbers_in_this_cell,_xyz_in_Å": "the vacant site: 0.91 1.09 -0.32; H 167: 0.00 0.00 0.00; Ga 26: 0.88 -0.66 -1.12; In 6: 2.06 1.59 1.09; Zn 63: 2.20 2.00 -1.53; O 157: 1.28 0.53 -2.50; In 9: -1.02 2.92 -0.33; O 89: -0.52 -1.62 -2.05; O 98: 0.68 3.44 0.95; O 95: -0.10 -1.33 2.33; O 109: -2.21 1.32 -1.00; O 165: 0.64 3.58 -1.64; O 120: 2.33 -1.60 -0.47; Zn 56: -1.94 -1.40 1.82; O 124: 0.70 1.40 2.71; In 10: -1.81 0.00 -2.59; O 135: -3.08 0.10 1.64; O 138: 3.68 0.04 1.59; Ga 31: 3.93 -0.78 -0.06; Ga 35: 1.30 4.69 -0.21; In 12: -0.83 -3.45 -0.73; O 74: 4.27 0.36 -1.47; Ga 43: 0.27 -0.08 3.64; O 156: -2.38 -2.80 0.47; Ga 42: -3.68 0.93 0.07; O 113: -1.76 2.94 1.80; O 103: 3.89 3.05 -2.06; O 150: 3.40 2.72 2.33; O 140: 0.54 -3.87 0.82", "about_this_form": ["In r²SCAN this form's highest filled level lies over the conduction edge or within 0.3 eV of it, so in a larger cell the band may take its electrons.", "Its H is bonded as at charge +1, and metals nearby trap the two further electrons. Except in Ga-rich films with no In, such forms nearly always lie over their site's form at +1 in HSE06, even with the Fermi level at the conduction edge."], "atoms": [{"line": "O 1s of atom 138", "is": "the most changed O within 4 Å", "neighbours_(and_how_many_O_each_metal_has)": "Ga at 1.86 Å (4 O), In at 2.08 Å (5 O), Zn at 2.24 Å (6 O), In at 2.30 Å (4 O)", "from_the_defect_Å": 3.53, "in_the_perfect_film": "Ga at 1.86 Å (4 O), In at 2.12 Å (5 O), In at 2.15 Å (5 O), Zn at 2.42 Å (6 O)", "moved_from_there_Å": 0.16, "initial-state_shift_in_r²SCAN_eV": 0.2, "of_which_the_change_from_the_perfect_film_eV": -0.44, "shift_with_the_hole_eV": {"r²SCAN": 0.04, "LAK": 0.04, "HSE06": 0.03}}, {"line": "Ga 2p of atom 26", "is": "the nearest metal to an H on metal", "neighbours": "O at 1.85, 1.87 and 1.93 Å; H at 1.57 Å; nearest metal Zn at 3.00 Å", "from_the_defect_Å": 1.57, "in_the_perfect_film": "O at 1.83, 1.84, 1.85 and 1.88 Å; nearest metal Zn at 2.98 Å", "moved_from_there_Å": 0.19, "initial-state_shift_in_r²SCAN_eV": 0.26, "of_which_the_change_from_the_perfect_film_eV": 0.03, "shift_with_the_hole_eV": {"r²SCAN": 0.07, "LAK": 0.06, "HSE06": 0.01}}, {"line": "In 3d of atom 6", "is": "a metal with a share of the trapped electrons", "neighbours": "O at 2.12, 2.15, 2.30 and 2.31 Å; nearest metal Zn at 2.66 Å", "from_the_defect_Å": 1.88, "in_the_perfect_film": "O at 2.05, 2.08, 2.09, 2.15 and 2.20 Å; nearest metal Zn at 3.18 Å", "moved_from_there_Å": 0.32, "s_electrons_gained_in_r²SCAN": 0.17, "initial-state_shift_in_r²SCAN_eV": -0.26, "of_which_the_change_from_the_perfect_film_eV": -0.3, "shift_with_the_hole_eV": {"r²SCAN": -0.74, "LAK": -0.76, "HSE06": -0.84}}, {"line": "Zn 2p of atom 63", "is": "a metal with a share of the trapped electrons", "neighbours": "O at 1.98, 2.05 and 2.23 Å; nearest metal In at 2.66 Å", "from_the_defect_Å": 1.99, "in_the_perfect_film": "O at 1.97, 2.06, 2.08, 2.11 and 2.28 Å; nearest metal Zn at 2.77 Å", "moved_from_there_Å": 0.67, "s_electrons_gained_in_r²SCAN": 0.08, "initial-state_shift_in_r²SCAN_eV": 0.77, "of_which_the_change_from_the_perfect_film_eV": 0.36, "shift_with_the_hole_eV": {"r²SCAN": 0.16, "LAK": 0.17, "HSE06": 0.12}}], "other_atoms_within_4_Å": {"columns": "the atom (and its neighbours), its distance from the defect in Å, its initial-state shift in r²SCAN, and the change in that from the perfect film, in eV", "rows": ["O 157 (Ga2Zn) 2.28 0.14 0.07", "In 9 (5 O, was 6 O) 2.66 0.56 0.21", "O 89 (In2Ga2, was In2Ga) 2.66 0.64 0.17", "O 98 (In3Ga) 2.68 -0.07 -0.14", "O 95 (InGaZn) 2.68 -0.25 -0.22", "O 109 (In2Ga) 2.76 0.71 0.25", "O 165 (InGa2Zn) 2.83 0.61 0.01", "O 120 (Ga2Zn) 2.87 0.13 -0.13", "Zn 56 (4 O) 3.01 0.05 0.01", "O 124 (In2Ga) 3.06 -0.34 -0.16", "In 10 (4 O) 3.15 0.22 0.17", "O 135 (InGaZn) 3.49 -0.07 0.02", "Ga 31 (4 O) 3.56 -0.05 -0.14", "Ga 35 (4 O) 3.62 0.09 0.00", "In 12 (5 O) 3.62 0.63 0.13", "O 74 (Ga2Zn) 3.63 0.13 -0.13", "Ga 43 (4 O) 3.65 -0.51 -0.08", "O 156 (InGaZn) 3.71 0.35 0.08", "Ga 42 (4 O) 3.79 0.08 0.12", "O 113 (In2Ga) 3.87 -0.47 -0.10", "O 103 (Ga2Zn2) 3.96 0.42 -0.09", "O 150 (InZn3) 3.98 -0.45 -0.39", "O 140 (In2Zn2) 4.00 -0.24 -0.06"]}, "initial-state_shifts_in_r²SCAN_of_the_cell's_95_O": {"mean_change_from_the_perfect_film_of_the_16_within_4_Å_eV": -0.08, "greatest_eV": {"here": 0.71, "at_the_same_sites_in_the_perfect_film": 0.7}, "number_over_+0.8_eV": {"here": 0, "at_the_same_sites_in_the_perfect_film": 0}}, "rough_addition_to_the_shifts_beside_the_defect_if_it_were_alone,_with_no_background_or_free_carriers,_as_a_point_charge_in_the_film's_calculated_static_permittivity_eV": -0.21, "mean_seconds_for_one_hole_on_16_vCPUs,_with_the_last_two_starting_from_r²SCAN's_orbitals": {"the start in PBEsol": 236, "r²SCAN": 425, "LAK": 562, "HSE06": 2682}, "run_times": ["r²SCAN ground state, with core levels and field gradients, in VASP, 2 runs (168 atoms): 680 to 793 s each on 16 vCPUs (AMD EPYC).", "single points with a core hole in r²SCAN, then LAK, then HSE06, in VASP, 4 runs (168 atoms): 3,445 to 4,618 s each on 16 vCPUs (AMD EPYC, Intel Xeon).", "LAK ground state, with core levels and field gradients, in VASP (168 atoms): 734 s on 16 vCPUs (AMD EPYC).", "HSE06 ground state, with core levels and field gradients, in VASP (168 atoms): 3,626 s on 16 vCPUs (AMD EPYC)."]}